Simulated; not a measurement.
{"material": "amorphous AlYO₃ on monolayer MoS₂", "family": "amorphous insulators on monolayer channels", "design": {"channel": "MoS2", "host": "Y", "guest": "Al", "share": 0.5, "nitrogen": 0}, "what": "one periodic stack of amorphous AlYO₃ and monolayer MoS₂, with two interfaces", "formula": "Al24Mo12Y24H8O76S24", "method": "A stack is periodic, with one perfect trigonal prismatic sheet of 12 formula units between the two faces of a film of the insulator. The film was melted and quenched alone by the learned potential PET-MAD, with every mass set to 25 u, and four hydrogens on each face, which extra anions balance (two H₂O in an oxide). Restraints kept it within 21 Å, the anions apart, and each hydrogen on an anion near its face. That potential, with D3's dispersion, laid the sheet on the film and set the stack's height. Then r²SCAN+rVV10 relaxed its atoms for up to about eight steps at Γ, and r²SCAN at one other k-point lined up the sheet and the film's middle by the potentials at their atoms. The insulator's edges are medians over 6 cells of the glass alone, which PET-MAD quenched and r²SCAN relaxed. They are from PBE0 with 1/ε∞ of exact exchange, in one snapshot of PET-MAD's zero-point and 300 K vibrations. The sheet is cut from the 2H crystal, as r²SCAN+rVV10 relaxes that. Its edges are the free sheet's in HSE06, each moved as spin–orbit coupling moves r²SCAN's. The code is our DFT code, but for the crystal, the spin–orbit shifts and the glass's ε∞, which are VASP's.", "check_against_measurements": {"summary": "This method failed its check, against 20 barriers for holes by photoemission on MoS₂ and WS₂ of one or more layers. A change of insulator was 1.31 eV off (root mean square), where 0.5 was allowed and predicting no change gives 1.28. The values were 1.0 eV off, and the worst, one each of TiO₂ and ZnO, 2.5 eV. Three changes of channel on silica were 0.95 eV off, against 0.57. Six conduction edges by internal photoemission were from 0.4 eV too low to 1.4 eV too high. These figures are from before hydrogen was tethered to the anions in the melt. The channel's gap, which the barrier for electrons subtracts, is unchecked, as are the density, the permittivity and the bonds.", "properties": {}}, "caveats": ["The barriers rest on the dipoles of the film's faces, which the potential and the assumed amount of hydrogen set, and the standard errors leave that out. The potential feels no long-range field, and nothing keeps a film unpolarised. So a stack's barriers are for the film's middle, between faces whose own can differ by 2 eV. An insulator that is grown on a sheet may meet it quite differently, and its screening of the sheet's gap isn't included.", "A stack has a gap if r²SCAN gives it over 0.3 eV at its one k-point. The others are averaged in, and the mean is unsound if they are the majority.", "By our own rule, a cell is partly crystallised if its cations' strongest Bragg peak is over half a perfect crystal's. Glassy ones have 0.15 to 0.4 of it, and some lie between.", "The hybrid's gaps of these glasses can miss those of real films by about 2 eV either way. Silica's is 9.9 eV against a measured 8.9 (Afanas'ev and Stesmans, 2000).", "The quick quench leaves defects in some films, such as molecules of water, or silicon with under four anions."], "against_photoemission": "This very pair wasn't compared. In the check's Al₂O₃ on monolayer MoS₂, the insulator's conduction edge over the channel's valence edge is 0.31 eV above one group's measured value, and the barrier for holes is 0.61 eV below one group's measured value. In the check's Al₂O₃ on multilayer MoS₂, the barrier for holes is within 0.1 eV of the median of 2 series of measurements (whose values span 0.0 eV). In the check's Al₀.₅₇Hf₀.₄₃O₁.₇₂ on multilayer MoS₂, the barrier for holes is 0.18 eV below one group's measured value. In the check's Al₀.₇₁Hf₀.₂₉O₁.₆₅ on multilayer MoS₂, the barrier for holes is 0.25 eV below one group's measured value. This design may miss by another amount.", "this_stack": {"electron_barrier_ev": 2.771, "hole_barrier_ev": 1.558, "r2scan_gap_at_one_k_point_ev": 1.582}, "mean_of_all_stacks": {"electron_barrier_ev": 3.082, "hole_barrier_ev": 1.247, "percent_with_a_gap": 100.0}, "partly_crystallised": false, "strongest_bragg_peak_of_the_cations": 0.201, "closest_pair_across_without_hydrogen": {"atoms": "S–O", "angstrom": 2.93}, "hydrogens_on_no_anion": 0, "oxygens_with_two_or_more_hydrogens": 1, "quench_ps": 14.1, "structure_from_learned_potential": {"lattice_angstrom": [[11.0, 0.0, 0.0], [-5.5, 9.526, 0.0], [0.0, 0.0, 23.498]], "sites_fractional": [["Mo", 0.1853, 0.6502, 0.0661], ["S", 0.85, 0.3165, 0.9987], ["S", 0.8502, 0.3135, 0.131], ["Mo", 0.3509, 0.9832, 0.066], ["S", 0.0179, 0.6504, 0.0005], ["S", 0.0186, 0.6505, 0.1322], ["Mo", 0.1814, 0.148, 0.0649], ["S", 0.8503, 0.8162, 0.0001], ["S", 0.8496, 0.8185, 0.132], ["Mo", 0.3507, 0.483, 0.0661], ["S", 0.0159, 0.1483, 0.9983], ["S", 0.0135, 0.1474, 0.1302], ["Mo", 0.5182, 0.8174, 0.0658], ["S", 0.1849, 0.4844, 0.9995], ["S", 0.1827, 0.4815, 0.1318], ["Mo", 0.5182, 0.3155, 0.0661], ["S", 0.1831, 0.9815, 0.9996], ["S", 0.183, 0.9844, 0.1323], ["Mo", 0.6845, 0.6491, 0.0668], ["S", 0.3513, 0.3152, 0.9999], ["S", 0.3496, 0.3149, 0.131], ["Mo", 0.8484, 0.9826, 0.0647], ["S", 0.52, 0.6501, 0.0006], ["S", 0.5174, 0.6506, 0.1323], ["Mo", 0.6832, 0.1489, 0.0649], ["S", 0.3517, 0.8171, 0.0002], ["S", 0.3517, 0.8164, 0.1322], ["Mo", 0.8503, 0.4819, 0.0663], ["S", 0.5164, 0.1496, 0.9995], ["S", 0.5185, 0.1499, 0.1319], ["Mo", 0.0167, 0.8168, 0.0666], ["S", 0.6836, 0.482, 0.0009], ["S", 0.6833, 0.4822, 0.1328], ["Mo", 0.0164, 0.3152, 0.0645], ["S", 0.6826, 0.9824, 0.9985], ["S", 0.6842, 0.9842, 0.1315], ["O", 0.1841, 0.3829, 0.5991], ["Al", 0.3636, 0.7881, 0.306], ["Al", 0.1485, 0.7861, 0.4966], ["Y", 0.4333, 0.6688, 0.4391], ["O", 0.2378, 0.6204, 0.2705], ["Y", 0.775, 0.3808, 0.3349], ["O", 0.8387, 0.6621, 0.8854], ["O", 0.2865, 0.1381, 0.6685], ["O", 0.8771, 0.636, 0.3454], ["O", 0.707, 0.4147, 0.4207], ["Y", 0.3803, 0.0697, 0.3399], ["O", 0.8567, 0.3998, 0.7205], ["O", 0.0693, 0.1323, 0.4546], ["Y", 0.3156, 0.8014, 0.7036], ["O", 0.4225, 0.0301, 0.7476], ["Y", 0.5555, 0.5285, 0.685], ["O", 0.3031, 0.2086, 0.5364], ["O", 0.9087, 0.6432, 0.6717], ["Y", 0.3658, 0.4826, 0.894], ["O", 0.6371, 0.5962, 0.2997], ["O", 0.8663, 0.8676, 0.5053], ["O", 0.5628, 0.3012, 0.6913], ["Y", 0.1921, 0.4153, 0.3097], ["O", 0.5277, 0.803, 0.2789], ["Y", 0.5032, 0.4176, 0.3763], ["O", 0.99, 0.1194, 0.5665], ["Al", 0.8508, 0.4569, 0.5465], ["O", 0.1609, 0.9512, 0.4851], ["O", 0.8865, 0.4625, 0.2515], ["Al", 0.5029, 0.6353, 0.2881], ["O", 0.0008, 0.4066, 0.835], ["Y", 0.8899, 0.2365, 0.7617], ["Al", 0.2772, 0.3515, 0.7647], ["O", 0.0965, 0.9665, 0.591], ["O", 0.1574, 0.028, 0.3431], ["O", 0.1331, 0.2413, 0.2448], ["Al", 0.0585, 0.1613, 0.8462], ["O", 0.6894, 0.2934, 0.5555], ["O", 0.6752, 0.2438, 0.794], ["O", 0.1519, 0.3235, 0.8813], ["O", 0.8735, 0.0915, 0.8413], ["Y", 0.1577, 0.5378, 0.5349], ["O", 0.7696, 0.0928, 0.4918], ["O", 0.5637, 0.9734, 0.8536], ["O", 0.1785, 0.5072, 0.4408], ["O", 0.5785, 0.796, 0.5187], ["Al", 0.4815, 0.6857, 0.7906], ["O", 0.899, 0.1596, 0.6737], ["O", 0.4252, 0.1761, 0.4258], ["Al", 0.4016, 0.1733, 0.7284], ["O", 0.6516, 0.9961, 0.6139], ["O", 0.5924, 0.5844, 0.4457], ["Al", 0.2123, 0.9649, 0.6416], ["O", 0.3858, 0.4855, 0.2465], ["Al", 0.5671, 0.0632, 0.7888], ["O", 0.8218, 0.8845, 0.3084], ["O", 0.0675, 0.6944, 0.5599], ["Al", 0.7357, 0.9177, 0.483], ["O", 0.5449, 0.2785, 0.3182], ["O", 0.5398, 0.7073, 0.7179], ["O", 0.3416, 0.6789, 0.6196], ["O", 0.3665, 0.5079, 0.8017], ["O", 0.9648, 0.7929, 0.2512], ["Y", 0.5937, 0.6088, 0.5404], ["O", 0.9156, 0.7633, 0.7894], ["Al", 0.1342, 0.1485, 0.3847], ["O", 0.3628, 0.5128, 0.5158], ["Y", 0.9065, 0.7563, 0.5941], ["Y", 0.8198, 0.6416, 0.4365], ["Y", 0.7183, 0.9029, 0.6785], ["O", 0.4763, 0.4199, 0.5977], ["O", 0.0055, 0.1741, 0.3476], ["O", 0.1461, 0.8548, 0.7019], ["Al", 0.8162, 0.7217, 0.2979], ["Al", 0.1107, 0.598, 0.4017], ["Al", 0.9662, 0.7901, 0.7193], ["O", 0.9427, 0.4378, 0.6057], ["O", 0.0307, 0.6646, 0.4472], ["O", 0.3728, 0.2685, 0.7781], ["Al", 0.6977, 0.3756, 0.746], ["O", 0.2194, 0.7415, 0.3591], ["Al", 0.2491, 0.5141, 0.6552], ["Y", 0.0763, 0.1406, 0.652], ["O", 0.0959, 0.2302, 0.7708], ["Y", 0.4568, 0.8771, 0.565], ["O", 0.7876, 0.5749, 0.5331], ["Y", 0.9643, 0.2692, 0.4274], ["O", 0.0982, 0.0385, 0.8679], ["O", 0.9278, 0.9094, 0.683], ["O", 0.6863, 0.0101, 0.7578], ["O", 0.6644, 0.7717, 0.8202], ["O", 0.4785, 0.9451, 0.3509], ["O", 0.6645, 0.8615, 0.4151], ["Y", 0.0667, 0.6721, 0.2809], ["Y", 0.8365, 0.1889, 0.5827], ["Al", 0.7359, 0.6469, 0.8221], ["O", 0.454, 0.0694, 0.5224], ["O", 0.2807, 0.3115, 0.3707], ["Al", 0.7092, 0.9504, 0.8289], ["Y", 0.4888, 0.216, 0.5997], ["Al", 0.3155, 0.3671, 0.559], ["O", 0.2952, 0.8929, 0.265], ["O", 0.0071, 0.4542, 0.3558], ["O", 0.4185, 0.6908, 0.8848], ["Y", 0.6916, 0.9742, 0.3408], ["O", 0.1414, 0.5639, 0.6935], ["O", 0.5749, 0.5044, 0.8641], ["Al", 0.0446, 0.0274, 0.5178], ["Al", 0.9701, 0.521, 0.672], ["Al", 0.3862, 0.8192, 0.8595], ["O", 0.3871, 0.7767, 0.7851], ["O", 0.3128, 0.4219, 0.6946], ["O", 0.2967, 0.7594, 0.4958], ["O", 0.7559, 0.1941, 0.383], ["O", 0.9296, 0.3855, 0.5003], ["Y", 0.0256, 0.0154, 0.2731], ["O", 0.4096, 0.584, 0.3537], ["Y", 0.6422, 0.2064, 0.4615], ["Al", 0.3295, 0.1007, 0.4874], ["O", 0.3648, 0.9609, 0.6283], ["O", 0.2479, 0.8399, 0.875], ["Y", 0.0593, 0.8383, 0.8663], ["O", 0.6824, 0.5251, 0.7616], ["O", 0.6904, 0.7033, 0.6239], ["H", 0.3244, 0.9093, 0.2256], ["H", 0.4258, 0.4283, 0.2374], ["H", 0.8403, 0.4508, 0.2156], ["H", 0.1952, 0.2808, 0.2129], ["H", 0.0687, 0.3829, 0.8581], ["H", 0.9335, 0.4037, 0.862], ["H", 0.5384, 0.4227, 0.8394], ["H", 0.7813, 0.6018, 0.9155]]}, "structure_after_r2scan": {"lattice_angstrom": [[11.0, 0.0, 0.0], [-5.5, 9.526, 0.0], [0.0, 0.0, 23.498]], "sites_fractional": [["Mo", 0.1918, 0.6466, 0.0659], ["S", 0.8571, 0.3126, 0.9982], ["S", 0.8572, 0.3093, 0.1312], ["Mo", 0.3564, 0.9785, 0.0657], ["S", 0.0246, 0.6457, 0.9994], ["S", 0.0253, 0.647, 0.1324], ["Mo", 0.1877, 0.1437, 0.0639], ["S", 0.8566, 0.8112, 0.9986], ["S", 0.856, 0.8133, 0.1315], ["Mo", 0.357, 0.479, 0.0655], ["S", 0.0219, 0.1444, 0.997], ["S", 0.0198, 0.1416, 0.1297], ["Mo", 0.5232, 0.8122, 0.0652], ["S", 0.1905, 0.4807, 0.9991], ["S", 0.1899, 0.4777, 0.1319], ["Mo", 0.5238, 0.3109, 0.0654], ["S", 0.1894, 0.9768, 0.9984], ["S", 0.1889, 0.9798, 0.132], ["Mo", 0.6909, 0.6445, 0.0659], ["S", 0.3573, 0.3112, 0.9986], ["S", 0.3551, 0.3101, 0.1307], ["Mo", 0.855, 0.9776, 0.0637], ["S", 0.5265, 0.6462, 0.9996], ["S", 0.5238, 0.6458, 0.1319], ["Mo", 0.6898, 0.1448, 0.0644], ["S", 0.3571, 0.8132, 0.9992], ["S", 0.358, 0.8124, 0.1324], ["Mo", 0.858, 0.4782, 0.066], ["S", 0.5223, 0.1443, 0.9984], ["S", 0.5244, 0.1449, 0.1319], ["Mo", 0.0232, 0.8123, 0.0657], ["S", 0.6913, 0.4773, 0.9999], ["S", 0.69, 0.4774, 0.1325], ["Mo", 0.0236, 0.3111, 0.0644], ["S", 0.6879, 0.9776, 0.9975], ["S", 0.6903, 0.979, 0.1312], ["O", 0.1809, 0.3819, 0.5996], ["Al", 0.3572, 0.7717, 0.3113], ["Al", 0.1505, 0.7906, 0.4965], ["Y", 0.4292, 0.6706, 0.4397], ["O", 0.2246, 0.6195, 0.2662], ["Y", 0.7765, 0.381, 0.3351], ["O", 0.8388, 0.655, 0.884], ["O", 0.2829, 0.1356, 0.6693], ["O", 0.8748, 0.6399, 0.3462], ["O", 0.7081, 0.4143, 0.4211], ["Y", 0.3799, 0.0609, 0.3403], ["O", 0.8534, 0.3965, 0.7193], ["O", 0.0772, 0.1424, 0.455], ["Y", 0.314, 0.8009, 0.7042], ["O", 0.419, 0.0278, 0.7486], ["Y", 0.5589, 0.5286, 0.6828], ["O", 0.3031, 0.2109, 0.5366], ["O", 0.902, 0.6407, 0.6716], ["Y", 0.3643, 0.4843, 0.8946], ["O", 0.6328, 0.6046, 0.3055], ["O", 0.8664, 0.8684, 0.5033], ["O", 0.5598, 0.2986, 0.6916], ["Y", 0.1871, 0.4224, 0.3083], ["O", 0.5285, 0.813, 0.2739], ["Y", 0.5078, 0.4071, 0.3793], ["O", 0.9859, 0.1169, 0.5657], ["Al", 0.8414, 0.4512, 0.5455], ["O", 0.1601, 0.9542, 0.4838], ["O", 0.8797, 0.4693, 0.2508], ["Al", 0.5033, 0.6466, 0.2883], ["O", 0.9959, 0.4074, 0.834], ["Y", 0.8866, 0.233, 0.7604], ["Al", 0.2775, 0.3536, 0.7649], ["O", 0.0977, 0.9706, 0.5904], ["O", 0.17, 0.0469, 0.3445], ["O", 0.1339, 0.2468, 0.2438], ["Al", 0.0567, 0.1619, 0.8466], ["O", 0.6834, 0.2898, 0.5556], ["O", 0.6736, 0.2415, 0.7942], ["O", 0.1518, 0.3225, 0.8826], ["O", 0.8711, 0.0893, 0.8408], ["Y", 0.1536, 0.5402, 0.5351], ["O", 0.7683, 0.0926, 0.4911], ["O", 0.5609, 0.9685, 0.8539], ["O", 0.1732, 0.5079, 0.4417], ["O", 0.577, 0.796, 0.5182], ["Al", 0.4837, 0.6842, 0.7846], ["O", 0.8967, 0.1577, 0.6732], ["O", 0.4229, 0.1814, 0.4254], ["Al", 0.3982, 0.1714, 0.729], ["O", 0.6502, 0.9968, 0.6124], ["O", 0.5878, 0.5817, 0.4441], ["Al", 0.2097, 0.9626, 0.6413], ["O", 0.388, 0.4907, 0.2496], ["Al", 0.5641, 0.061, 0.7897], ["O", 0.8225, 0.8927, 0.311], ["O", 0.0789, 0.7093, 0.562], ["Al", 0.7341, 0.9174, 0.4824], ["O", 0.5455, 0.2718, 0.3185], ["O", 0.5415, 0.7079, 0.7141], ["O", 0.3403, 0.6796, 0.62], ["O", 0.3675, 0.5111, 0.8025], ["O", 0.9625, 0.8026, 0.2529], ["Y", 0.592, 0.6087, 0.5395], ["O", 0.9115, 0.765, 0.7889], ["Al", 0.1494, 0.1694, 0.3858], ["O", 0.3602, 0.515, 0.5166], ["Y", 0.9087, 0.7583, 0.5933], ["Y", 0.819, 0.6457, 0.4366], ["Y", 0.7195, 0.9039, 0.6758], ["O", 0.4751, 0.4203, 0.5975], ["O", 0.0168, 0.1866, 0.3478], ["O", 0.1424, 0.851, 0.7012], ["Al", 0.814, 0.7289, 0.3004], ["Al", 0.1045, 0.5976, 0.4024], ["Al", 0.9628, 0.7892, 0.7187], ["O", 0.941, 0.4425, 0.604], ["O", 0.0272, 0.6635, 0.4499], ["O", 0.3703, 0.2679, 0.7784], ["Al", 0.6953, 0.3729, 0.746], ["O", 0.2048, 0.7401, 0.3582], ["Al", 0.2474, 0.5143, 0.6552], ["Y", 0.076, 0.1406, 0.6504], ["O", 0.0957, 0.2336, 0.7719], ["Y", 0.4538, 0.8765, 0.5649], ["O", 0.7882, 0.5764, 0.5328], ["Y", 0.9636, 0.2709, 0.4277], ["O", 0.0928, 0.0367, 0.8696], ["O", 0.9277, 0.9094, 0.6818], ["O", 0.6827, 0.0066, 0.7576], ["O", 0.6568, 0.7665, 0.8205], ["O", 0.4696, 0.9308, 0.3578], ["O", 0.6639, 0.8593, 0.4148], ["Y", 0.0645, 0.679, 0.2802], ["Y", 0.8356, 0.1891, 0.5823], ["Al", 0.7331, 0.6433, 0.8221], ["O", 0.4502, 0.0682, 0.5212], ["O", 0.29, 0.3387, 0.3727], ["Al", 0.7066, 0.9477, 0.8284], ["Y", 0.4834, 0.2124, 0.6001], ["Al", 0.3138, 0.3688, 0.5592], ["O", 0.2984, 0.8941, 0.2669], ["O", 0.0041, 0.4532, 0.3561], ["O", 0.3986, 0.6866, 0.8966], ["Y", 0.6837, 0.9733, 0.3412], ["O", 0.1383, 0.5636, 0.6931], ["O", 0.5742, 0.5034, 0.8652], ["Al", 0.044, 0.0289, 0.5165], ["Al", 0.9668, 0.5211, 0.6715], ["Al", 0.3826, 0.8144, 0.8607], ["O", 0.386, 0.7706, 0.7865], ["O", 0.3147, 0.426, 0.695], ["O", 0.2971, 0.7611, 0.4942], ["O", 0.7541, 0.1921, 0.3821], ["O", 0.9221, 0.3829, 0.4994], ["Y", 0.0276, 0.0262, 0.2773], ["O", 0.3911, 0.6258, 0.3481], ["Y", 0.6412, 0.2037, 0.4618], ["Al", 0.3279, 0.1036, 0.4872], ["O", 0.3653, 0.963, 0.629], ["O", 0.2473, 0.8433, 0.8735], ["Y", 0.0579, 0.8383, 0.8653], ["O", 0.6803, 0.5227, 0.7619], ["O", 0.691, 0.7046, 0.6221], ["H", 0.3359, 0.9061, 0.229], ["H", 0.4295, 0.4323, 0.2446], ["H", 0.8257, 0.4644, 0.2178], ["H", 0.1998, 0.2893, 0.2131], ["H", 0.0621, 0.387, 0.8574], ["H", 0.928, 0.4065, 0.8603], ["H", 0.5366, 0.42, 0.8413], ["H", 0.7804, 0.5912, 0.9132]]}, "definitions": "The barrier for holes is the channel's valence edge less the insulator's, and that for electrons is the insulator's conduction edge less the channel's. By our own rule, the glass's valence edge passes over one filled level for every 20 anions, which in oxides usually puts it 0.2 to 0.7 eV under the highest, and with nitrogen can put it further. Its conduction edge passes over up to as many empty levels that are spread over fewer than ten atoms.", "run_times": ["r²SCAN and HSE06 on the channel in our DFT code, 2 runs (3 to 12 atoms): 8 to 30 s each on 16 vCPUs (AMD EPYC, Intel Xeon).", "melt, quench and vibrations of the glass with PET-MAD, 6 runs (110 atoms): 1,494 to 2,301 s each on 4 vCPUs (AMD EPYC).", "r²SCAN relaxation of the glass in our DFT code, 6 runs (110 atoms): 90 to 662 s each on 16 vCPUs (AMD EPYC, Intel Xeon).", "levels of the glass in our DFT code, once with HSE06 and twice with dielectric-dependent PBE0, 6 runs (110 atoms): 173 to 328 s each on 16 vCPUs (AMD EPYC, Intel Xeon).", "melt and quench of the film with PET-MAD, 16 runs (132 atoms): 1,125 to 2,177 s each on 4 vCPUs (AMD EPYC, Intel Xeon).", "relaxation of the sheet on the film with PET-MAD and D3, 16 runs (168 atoms): 234 to 1,370 s each on 4 vCPUs (AMD EPYC, Intel Xeon).", "r²SCAN+rVV10 relaxation of the stack in our DFT code, 16 runs (168 atoms): 54 to 119 s each on 16 vCPUs (AMD EPYC)."]}